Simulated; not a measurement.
{"formula": "VMn2Fe5", "space_group": "I4/mmm", "property": "orbital make-up of the electronic states", "method": {"name": "r²SCAN, with Löwdin's projections of the states", "program": "our DFT code", "known_error": "In our tests on 61 crystals, our DFT code and VASP agreed within 0.05 eV on a centre and 1 point on a share nine times in ten, but another choice of orbitals often changes a share by 10 to 60% of itself, and typically moves a centre by 0.1 eV, or by 0.3 for an early metal's d and 0.7 for a metal's p."}, "notes": ["Our DFT code projects the states on free atoms' orbitals, made orthogonal by Löwdin's method, and our own script averages over energy, so counts and shares are approximate.", "A shell's centre is the mean energy of the middle 80% of its filled states, over all its element's atoms, and its marks are the means around their 10% and 90% points. Its count includes its share of the bonds, so a formally empty shell has one too.", "Energies are from the Fermi level, and states are counted down to −12 eV, or −17 for V 3d. A shell may have gaps between its marks, so its centre is a mean and needn't be a level. Weight in a distant band can pull a mark far out, and the centre too.", "Densities of states are of both spins, and are converged to about 5%, except beside narrow peaks and in dips. Those at the Fermi level are averaged over about 0.1 eV, so beside a steep edge they take in its tail.", "The rest of the states lies in shells that aren't named, such as most elements' outer s, or in no orbital, as between the atoms. Most metals' empty p shells aren't projected on, so their neighbours' counts and shares take in part of that weight.", "The remaining notes are on the crystal's structure and ground state.", "r²SCAN puts the magnetic metals Cr, Fe and Co too low in energy beside many of their compounds, so one that has been made can seem unstable, most of all where that element is among its competing phases.", "r²SCAN can give a metal moments that are too large, or that the real one lacks, and can choose the wrong order."], "values": {"filled_shells": {"V 3d": {"electrons_per_atom": 3.9, "centre_eV": -2.48, "lower_mark_eV": -4.2, "upper_mark_eV": -0.9}, "Mn 3d": {"electrons_per_atom": 5.8, "centre_eV": -1.8, "lower_mark_eV": -4.0, "upper_mark_eV": -0.5}, "Fe 3d": {"electrons_per_atom": 6.8, "centre_eV": -2.38, "lower_mark_eV": -4.2, "upper_mark_eV": -0.6}}, "states_at_the_fermi_level_per_eV_per_atom": 0.71, "mean_states_per_eV_per_atom_in_ranges_from_the_fermi_level": {"−1.5 to 0 eV": 1.53, "−0.3 to 0 eV": 0.88, "0 to 0.3 eV": 0.59, "0 to 1.5 eV": 0.65}, "shares_at_the_fermi_level_percent": {"Fe 3d": 64, "Mn 3d": 18, "V 3d": 4, "the rest": 14}, "states_at_the_fermi_level_per_eV_per_atom_of_its_element": {"V 3d": 0.24, "Mn 3d": 0.53, "Fe 3d": 0.72}}, "structure": {"cell": {"a": 4.062, "c": 11.98}, "sites": [["V", "2a", 0, 0, 0], ["Mn", "4e", 0, 0, 0.2516], ["Fe", "2b", 0, 0, 0.5], ["Fe", "8g", 0, 0.5, 0.1185]], "relaxed_in": "r²SCAN", "starting_structure": "a calculated one from the Alexandria database"}, "ground_state": {"method": "r²SCAN", "program": "our DFT code", "energy_above_hull_meV_per_atom": 125, "magnetic_order": "ferrimagnetic"}, "notes_on_the_results": {"notes": ["Within 1.5 eV of the Fermi level the density of states, per eV and atom and averaged over about 0.1 eV, is highest (2.30) at the lower end of that range. Within 1.5 eV of the Fermi level it is lowest (0.50) at +1.05 eV."]}, "run_times": {"this_property": ["Our DFT code, r²SCAN single point with density of states (8 atoms, 9×9×9 k-mesh, 17×17×17 k-mesh for the density of states, spin-polarised): 47 s on 16 vCPUs (AMD EPYC)."]}}